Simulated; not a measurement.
{"fragment": "Al(C2H5)Cl", "formula": "AlC2H5Cl", "face": "θ-CuAl₂(001)", "about": "Part of a network of reactions for the thermal atomic layer deposition of CuAl2 on itself. The slab was cut from the crystal at rev-vdW-DF2's lattice (a = 6.044, c = 4.870 Å), and is 7.1 Å thick, with its lowest 55% of atoms held and Al outermost. In rev-vdW-DF2 it had the lowest surface energy of 29 endings of 9 low-index faces that aren't polar, each in its smallest cell, at chemical potentials midway between those of the film's equilibria with its two neighbouring solids. In rev-vdW-DF2's tests of this slab with Cl, CO and an adatom, a finer k-mesh than the energies' moved an energy of adsorption by up to 0.07 eV (5.8%), a wider cell (where the site was the same) by 0.02 eV (1.8%), and more held layers by 0.10 eV (8.0%), where the percentages are of those energies' mean size. The film is taken to be this form of the crystal, though it may grow in another, or be amorphous.", "method": "Plane-wave PAW DFT. rev-vdW-DF2 made the structures and vibrations, from starts that learned potentials proposed, and r²SCAN+rVV10, optB88-vdW and RPBE are single points on those structures. optB88-vdW is close kin to rev-vdW-DF2, so their agreement shows little, and RPBE has no dispersion, so it binds large fragments too weakly. A star marks what is adsorbed. Each fragment is alone in its cell on a clean face, where a film that grows is crowded and rough. Energies are electronic, with no zero-point energy unless they say so. The slab is Al64Cu24, with its lowest 48 atoms held, in a cell of 1.46 nm² by 25 Å, with a dipole correction. Its k-mesh is 3×3 for structures and 3×3 for energies, which are extrapolated from a Gaussian smearing of 0.2 eV. Each energy had a search for lower electronic states. rev-vdW-DF2's also tested for a magnet, and the other methods have spin only where it found one. Free molecules and solids were relaxed in rev-vdW-DF2 too, in cells and meshes of their own, and each method has one cutoff for them and the slab. Atoms count as bonded within 1.22 times the sum of their covalent radii plus 0.1 Å, and hollows of different stacking aren't told apart. Wavenumbers are with the slab held still, so by the reduced mass the stretch of a bond to one of its atoms is too low, by up to about half where that atom is much the lighter.", "search": "The learned potential PET-MAD relaxed 112 starts, which were made by docking it at random sites. It then tried 64 changes to the lowest. Another learned potential relaxed 144 more starts. DFT relaxed 5 of the proposed structures.", "known_errors": ["Against 9 binding energies of H, O and small molecules on Ru, Rh and Ir, derived from measurements, the mean absolute error was 0.33 eV (29% of the mean size) in rev-vdW-DF2, 0.49 (43%) in r²SCAN+rVV10, 0.33 (29%) in optB88-vdW and 0.29 (25%) in RPBE. In rev-vdW-DF2, all of them were too strong. RPBE's error is mostly that of NH₃ and two alkanes, which it binds too weakly or not at all. In rev-vdW-DF2, 7 differences between them of over 0.2 eV (0.61 on average) were 25% off, and 100% had the right sign. So rev-vdW-DF2 missed our pass mark (0.2 eV and 25%, with differences under 50% off and 85% right in sign). Trends between faces are barely tested. No measured case had a halogen, a precursor or a large ligand, or was on Mo or a compound.", "In all 26 whole reactions that were checked against tabulated enthalpies (of metal halides, carbonyls and RuO₄), all four methods put the way from the gaseous precursor to the film too far uphill, by a mean 1.6 to 1.9 eV a molecule (47% to 57% of the mean size). Their spread doesn't show this error, and how it's shared among the steps is unknown.", "A random 75 early fragments were searched again, about three times as hard and from another seed. In rev-vdW-DF2 that found a state over 0.1 eV lower (3% of a mean formation energy) in 6 of them, by at most 0.8 eV. The larger ones among them had had about 50 to 65 starts on PET-MAD, where later ones have 112."], "first_starts_that_became_something_else_on_PET-MAD": {"AlCl* + C2H5*": 2}, "formation_energy_eV": {"reaction": "Al(solid) + 2 CH4(g) + HCl(g) → Al(C2H5)Cl* + 2 H2(g)", "rev-vdW-DF2": -0.73, "r²SCAN+rVV10": -0.61, "optB88-vdW": -1.02, "RPBE": 0.01, "range": "1.03 eV, 174% of their mean size (0.41 eV without RPBE)", "signs": "too near zero to tell"}, "in_rev-vdW-DF2": {"bonded": "Al to 2 Al; Cl to 1 Al", "bonds_to_the_slab_Å": {"Al1–Al(s)": [2.61, 2.61], "Cl9–Al(s)": [2.39]}, "own_bonds_Å": {"Al1–C2": 1.98, "C2–H3": 1.1, "C2–H4": 1.1, "C2–C5": 1.54, "C5–H6": 1.1, "C5–H7": 1.1, "C5–H8": 1.1, "Al1–Cl9": 2.33}, "bader_charge_e": 0.05, "bader_charges_e": {"Al1": 1.65, "C2": -0.65, "H3": -0.01, "H4": -0.01, "C5": 0.03, "H6": -0.01, "H7": -0.03, "H8": -0.03, "Cl9": -0.89}, "work_function_eV": {"clean": 4.06, "with_it": 4.2}, "largest_move_of_a_slab_atom_Å": 0.57, "poses_and_their_eV_above_it_on_the_structures_mesh": [["Al to 2 Al; Cl to 1 Al", 0.0], ["Al to 2 Al; Cl to 1 Al", 0.02], ["Al to 4 Al and 1 Cu; Cl to 1 Al", 0.18]], "structure_Å": "Al1 0.00 0.00 2.21; C2 0.64 0.67 3.96; H3 1.06 -0.18 4.53; H4 -0.24 1.02 4.53; C5 1.68 1.79 3.83; H6 2.02 2.16 4.81; H7 2.57 1.46 3.28; H8 1.27 2.66 3.28; Cl9 -1.63 -1.63 2.55; Al(s) 1.37 -1.15 0.31; Al(s) -1.15 1.37 0.31; Al(s) -1.99 -1.99 0.22"}, "run_times": ["a search for a fragment's poses with the learned potential PET-MAD (97 atoms): 1,067 s on 16 vCPUs (AMD EPYC).", "relaxations with a learned potential, and not DFT (97 atoms): 13 s on one shared H100.", "rev-vdW-DF2 relaxation of a slab, 6 runs (88 to 97 atoms): 45 to 536 s each on 16 vCPUs (AMD EPYC).", "rev-vdW-DF2 single point on a slab, with a search for lower electronic states, 3 runs (88 to 97 atoms): 29 to 317 s each on 16 vCPUs (AMD EPYC, Intel Xeon).", "r²SCAN+rVV10 single point on a slab, with a search for lower electronic states, 2 runs (88 to 97 atoms): 112 to 187 s each on 16 vCPUs (AMD EPYC).", "optB88-vdW single point on a slab, with a search for lower electronic states, 2 runs (88 to 97 atoms): 32 to 67 s each on 16 vCPUs (AMD EPYC).", "RPBE single point on a slab, with a search for lower electronic states, 2 runs (88 to 97 atoms): 34 to 85 s each on 16 vCPUs (AMD EPYC).", "rev-vdW-DF2 force constants of an adsorbate by finite differences in the DFT code, 2 runs (97 atoms): 825 to 1,235 s each on 16 vCPUs (AMD EPYC)."]}